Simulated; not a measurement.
{"formula": "CuC10N2H8I2Cl2", "space_group": "P-1", "property": "magnetic ground state among collinear orders", "method": {"name": "r²SCAN+rVV10", "program": "dft", "known_error": "On insulators without a U in our tests, it told rightly whether a magnet has a net moment or is an antiferromagnet in 124 of 135, missed measured ordered moments by 0.4 μB on average, and gave an order to 9 of 22 that really have none. Its competing phases and elements may have used any of our builds. Put on one zero, their energies agreed within 0.13 meV per atom in nine of ten, but about one magnetic run in fifty ended in another state."}, "notes": ["The moments are spins alone, and a site's is that within a sphere whose radius is about 0.4 of its atom's shortest bond.", "The values with spin–orbit coupling rest on a further run, with no atom moved and the spins started along c. All the others leave it out.", "Without a U, the gap in r²SCAN+rVV10 of a compound with moments on an open d shell can be several times too narrow."], "caution": "Some of these results are doubtful; see the notes after them.", "values": {"magnetic_order": "antiferromagnetic", "kind_of_order_is_decided_in_this_method": true, "net_moment_μB_per_formula_unit": 0.0, "site_moments_μB": {"N": [0.05, -0.05], "Cu": [0.59, -0.59], "Cl": [0.09, -0.09]}, "with_spin_orbit": {"sizes_of_spin_moments_μB": {"Cu": 0.59}}, "without_it_on_the_same_k_points": {"sizes_of_spin_moments_μB": {"Cu": 0.59}}, "list_of_orders": [{"order": "the ground state's order (spins opposed in all of the Cu–Cu pairs at 4.00 Å, none at 8.35 Å and all at 10.06 Å)", "energy_meV_per_magnetic_atom": -4.1}, {"order": "spins opposed in all of the Cu–Cu pairs at 4.00 Å, all at 8.35 Å and all at 10.06 Å", "energy_meV_per_magnetic_atom": -4.0}, {"order": "spins opposed in all of the Cu–Cu pairs at 4.00 Å, none at 8.35 Å and none at 10.06 Å", "energy_meV_per_magnetic_atom": -2.3}, {"order": "spins opposed in all of the Cu–Cu pairs at 4.00 Å, all at 8.35 Å and none at 10.06 Å", "energy_meV_per_magnetic_atom": -2.2}, {"order": "parallel spins", "energy_meV_per_magnetic_atom": 0}]}, "structure": {"cell": {"a": 4.003, "b": 8.353, "c": 10.055, "alpha": 91.06, "beta": 93.93, "gamma": 99.29}, "sites": [["N", "2i", 0.0341, 0.1717, 0.8649], ["H", "2i", 0.0874, 0.5087, 0.608], ["H", "2i", 0.1297, 0.4488, 0.1716], ["H", "2i", 0.1559, 0.6745, 0.0087], ["H", "2i", 0.2144, 0.0276, 0.7265], ["Cu", "1a", 0, 0, 0], ["C", "2i", 0.0458, 0.5622, 0.1964], ["C", "2i", 0.0604, 0.6856, 0.1059], ["C", "2i", 0.0709, 0.413, 0.6794], ["C", "2i", 0.1426, 0.1452, 0.7444], ["C", "2i", 0.163, 0.264, 0.6493], ["I", "2i", 0.3089, 0.217, 0.4582], ["Cl", "2i", 0.4208, 0.1569, 0.1343]], "relaxed_in": "r²SCAN+rVV10", "starting_structure": "a measured one from the Crystallography Open Database"}, "ground_state": {"method": "r²SCAN+rVV10", "program": "dft", "energy_above_hull_meV_per_atom": 301}, "notes_on_the_results": {"notes": ["By their coarse meshes of k-points, the list's energies can be several meV off.", "Spins are opposed in all of the Cu–Cu pairs at 4.00 Å. The spins form alternating (1 0 −1) layers, 3.8 Å apart.", "This is the lowest state found from nine collinear starts. The list's distances and energies, per Cu, are from rougher runs with fewer k-points, on the structure relaxed from parallel spins. With the full k-points, and relaxed only where that promised a gain, this state lies 3.2 meV per Cu below parallel spins. Relaxing this order promised next to no gain, so its structure is the one to which the parallel start relaxed. The list leaves out further states, from −1.9 up."]}}